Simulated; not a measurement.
{"fragment": "Ti(N(CH3)2)2Cl2", "formula": "TiC4H12N2Cl2", "covered_by": "Ti*, 26 in the cell, or 19.0 a nm²", "face": "γ-TiAl(110)", "about": "Part of a network of reactions for the thermal atomic layer deposition of TiAl on itself. The slab was cut from the crystal at rev-vdW-DF2's lattice (a = 2.808, c = 4.064 Å), and is 8.4 Å thick, with its lowest 57% of atoms held and Al outermost. Its indices are those of the usual four-atom cell, whose a is √2 times that one. In rev-vdW-DF2 it had the lowest surface energy, by only 1 to 3%, of 8 endings of 5 low-index faces that aren't polar, each in its smallest cell, at chemical potentials midway between those of the film's equilibria with its two neighbouring solids. In rev-vdW-DF2's tests of this slab with Cl, CO and an adatom, a finer k-mesh than the energies' moved an energy of adsorption by up to 0.02 eV (1.3%), a wider cell (where the site was the same) by 0.02 eV (1.4%), and more held layers by 0.09 eV (6.0%), where the percentages are of those energies' mean size. The film is taken to be this form of the crystal, though it may grow in another, or be amorphous. The clean slab has no moment in rev-vdW-DF2, but r²SCAN+rVV10 has a magnetic state that is 5 meV an atom lower, which isn't used.", "method": "Plane-wave PAW DFT in our DFT code. rev-vdW-DF2 made the structures and vibrations, from starts that learned potentials proposed, and r²SCAN+rVV10, optB88-vdW and RPBE are single points on those structures. optB88-vdW is close kin to rev-vdW-DF2, so their agreement shows little. RPBE has no dispersion, so it binds large fragments too weakly, to the slab and to each other. A star marks what is adsorbed. Energies are electronic, with no zero-point energy unless they say so. PET-MAD ran with D3 dispersion. The slab is Al48Ti36, with its lowest 48 atoms held, in a cell of 1.37 nm² by 30 Å, with a dipole correction. Its k-mesh is 2×2 shifted for structures and 3×3 for energies, which are extrapolated from a Gaussian smearing of 0.2 eV. Each energy had a search for lower electronic states. rev-vdW-DF2's also tested for a magnet, and the other methods have spin only where it found one. In a bond or a structure the slab's atoms are marked (s) and the layer's (l), and z is from the slab's highest atom under the layer alone. Atoms count as bonded within 1.22 times the sum of their covalent radii plus 0.1 Å, and hollows of different stacking aren't told apart. Wavenumbers are with the slab held still, so by the reduced mass the stretch of a bond to one of its atoms is too low, by up to about half where that atom is much the lighter. The layer is held still too, so the stretch of a heavy atom's bond to one of its light atoms can be several times too low. The layer serves as the surface. Its atoms stay near their places in the lowest arrangement found in which all touch the slab, and none of the slab's moves by over about 1.8 Å. Each energy is taken against that layer alone. Whatever the equation names is added to the whole layer. Whether such a layer would form, or last at a process's temperature, isn't tested here.", "the_layer_alone_in_rev-vdW-DF2": {"copies_by_their_bonds": {"Ti to 4 Al and 1 Ti": 12, "Ti to 1 Al": 10, "Ti to 2 Al": 4}, "contacts_of_bonding_length_between_copies": {"Ti–Ti": 82}}, "known_errors": ["Against 9 binding energies of H, O and small molecules on Ru, Rh and Ir, derived from measurements, the mean absolute error was 0.33 eV (29% of the mean size) in rev-vdW-DF2, 0.49 (43%) in r²SCAN+rVV10, 0.33 (29%) in optB88-vdW and 0.29 (25%) in RPBE. In rev-vdW-DF2, all of them were too strong. RPBE's error is mostly that of NH₃ and two alkanes, which it binds too weakly or not at all. In rev-vdW-DF2, 7 differences between them of over 0.2 eV (0.61 on average) were 25% off, and 100% had the right sign. So rev-vdW-DF2 missed our pass mark (0.2 eV and 25%, with differences under 50% off and 85% right in sign). Trends between faces are barely tested. No measured case had a halogen, a precursor or a large ligand, or was on Mo or a compound.", "In all 26 whole reactions that were checked against tabulated enthalpies (of metal halides, carbonyls and RuO₄), all four methods put the way from the gaseous precursor to the film too far uphill, by a mean 1.6 to 1.9 eV a molecule (47% to 57% of the mean size). Their spread doesn't show this error, and how it's shared among the steps is unknown.", "That check is of clean faces. Among spectators only two values were checked, water's binding among O on Ru and CO's barrier to burning among O on Rh (with 0.44 of a layer, against the measured 0.5), and the mean absolute error was 0.18 eV (20% of the mean size) in rev-vdW-DF2, 0.33 (37%) in r²SCAN+rVV10, 0.18 (21%) in optB88-vdW and 0.27 (30%) in RPBE. These are too few for a pass.", "A lower arrangement may exist. A fragment that is no step's reactant has seldom had such a start.", "Of 161 random states and tops on covered faces, a search twice as long from another seed found one lower by over 0.1 eV for 29 (18%), by 1.12 eV at most, and only a higher one for 25. It found one for 1 of the 2 that had none.", "In 14 random cases with no spin in the narrower cells, VASP's r²SCAN+rVV10 gave the saddles' heights over their two ends within 0.008 eV of this program's on average (1.0% of their mean size), and 0.04 eV at worst."], "search": "The learned potential PET-MAD relaxed 112 starts, and then 96 changes to the lowest. The starts brought the free molecule down onto the layer, and as that could bond its centre to the surface, 72 more were docked. Another learned potential relaxed the lowest again, with more starts. DFT relaxed 2 of the proposed structures.", "reaction": "Ti(N(CH3)2)2Cl2(g) → Ti(N(CH3)2)2Cl2*", "its_energy_eV": {"covered": {"r²SCAN+rVV10": -7.04, "optB88-vdW": -6.32, "RPBE": -3.76, "signs": "agree"}, "clean": {"rev-vdW-DF2": -2.32, "r²SCAN+rVV10": -2.51, "optB88-vdW": -2.41, "RPBE": -0.43}}, "rise_from_the_clean_face_eV": {"r²SCAN+rVV10": -4.54, "optB88-vdW": -3.92, "RPBE": -3.32, "signs": "agree"}, "in_rev-vdW-DF2": {"bonded": "Ti to 6 Ti; C to 1 Ti (×4); H to 1 Ti (×4); N to 2 Ti (×2); Cl to 1 Ti (×2)", "bonded_on_the_clean_face": "Ti to 4 Al and 1 Ti; N to 1 Al (×2); Cl to 1 Al (×2)", "bonds_to_the_slab_Å": {"Ti1–Ti(l)": [2.72, 2.72, 2.94, 2.94, 3.37, 3.38], "C2–Ti(l)": [2.43], "H4–Ti(l)": [2.1], "N6–Ti(l)": [2.15, 2.28], "C7–Ti(l)": [2.55], "H10–Ti(l)": [2.14], "C11–Ti(l)": [2.43], "H12–Ti(l)": [2.1], "N15–Ti(l)": [2.15, 2.28], "C16–Ti(l)": [2.55], "H18–Ti(l)": [2.14], "Cl20–Ti(l)": [2.44], "Cl21–Ti(l)": [2.44]}, "own_bonds_Å": {"Ti1–N6": 2.41, "C2–N6": 1.47, "N6–C7": 1.47, "Ti1–N15": 2.41, "C11–N15": 1.47, "N15–C16": 1.47, "Ti1–Cl20": 2.59, "Ti1–Cl21": 2.59}, "bader_charge_e": "not given, as its basins were doubtful", "work_function_eV": {"the_layer_alone": 3.67, "with_it": 3.17}, "moment_of_the_cell_μB": 0.5, "wavenumbers_cm-1": "53 63 87 102 129 135 148 153 164 177 193 203 214 223 226 236 237 266 271 316 317 332 333 378 380 501 503 864 865 1021 1022 1074 1074 1079 1080 1096 1096 1186 1186 1355 1356 1368 1369 1390 1391 1417 1418 1502 1503 1519 1520 2612 2612 2646 2647 2883 2884 2893 2894 2949 2950 2953 2954", "structure_Å": "Ti1 0.00 0.00 3.30; C2 -1.70 -2.58 4.49; H3 -1.12 -2.51 5.43; H4 -1.02 -3.22 3.85; H5 -2.64 -3.12 4.69; N6 -1.97 -1.27 3.89; C7 -3.09 -0.68 4.63; H8 -3.91 -1.41 4.77; H9 -2.77 -0.27 5.61; H10 -3.56 0.20 4.10; C11 1.69 2.58 4.49; H12 1.02 3.22 3.85; H13 2.64 3.13 4.69; H14 1.12 2.51 5.43; N15 1.96 1.27 3.89; C16 3.09 0.68 4.63; H17 3.91 1.41 4.77; H18 3.56 -0.19 4.09; H19 2.77 0.27 5.61; Cl20 -1.32 1.90 4.47; Cl21 1.32 -1.89 4.48; Ti(l) -2.51 0.00 2.25; Ti(l) 1.70 -2.70 2.21; Ti(l) 2.51 0.01 2.24; Ti(l) 0.00 1.36 0.69; Ti(l) -1.70 2.71 2.21; Ti(l) 0.00 -1.35 0.69; Ti(l) -2.00 -2.65 2.08; Ti(l) 2.00 2.65 2.08"}, "doubts": ["Some of these results are doubtful; see the notes after them."], "notes_on_the_results": {"doubts": ["Ti(N(CH3)2)2Cl2* moves distant atoms of the slab or the layer by up to 0.77 Å, so its energy may include a change of the face itself.", "Ti(N(CH3)2)2Cl2* has a moment, but r²SCAN+rVV10 would make the whole slab a magnet. So that method ran without spin, and its energy includes rev-vdW-DF2's change with spin, of -0.00 eV.", "In rev-vdW-DF2 1 of 2 starts of Ti(N(CH3)2)2Cl2* didn't stay as they were. The lowest of those became Ti(N(CH3)2)2Cl* + Cl*, 0.47 eV below the given state, which may be short-lived.", "On PET-MAD 77 of 112 starts of Ti(N(CH3)2)2Cl2* broke up, so it may split as it lands. Its state is only the lowest that stayed whole."]}, "run_times": ["a search for a fragment's layers with the learned potential PET-MAD (112 atoms): 2,841 s on 16 vCPUs (AMD EPYC).", "anneals by molecular dynamics, and relaxations with a learned potential, and not DFT (110 atoms): 113 s on one shared H100.", "relaxations with a learned potential, and not DFT, 2 runs (110 to 131 atoms): 1 to 30 s each on one shared H100.", "rev-vdW-DF2 relaxation of a slab in our DFT code, 4 runs (110 to 131 atoms): 132 to 689 s each on 16 vCPUs (AMD EPYC).", "rev-vdW-DF2 single point on a slab in our DFT code, with a search for lower electronic states, 4 runs (110 to 131 atoms): 38 to 640 s each on 16 vCPUs (AMD EPYC).", "a search for a fragment's poses with the learned potential PET-MAD (131 atoms): 2,684 s on 16 vCPUs (AMD EPYC).", "r²SCAN+rVV10 single point on a slab in our DFT code, with a search for lower electronic states, 2 runs (110 to 131 atoms): 706 to 772 s each on 16 vCPUs (Intel Xeon).", "optB88-vdW single point on a slab in our DFT code, with a search for lower electronic states (110 atoms): 175 s on 16 vCPUs (Intel Xeon).", "RPBE single point on a slab in our DFT code, with a search for lower electronic states (110 atoms): 66 s on 16 vCPUs (AMD EPYC).", "rev-vdW-DF2 single point on a slab in our DFT code, with a search for lower electronic states (131 atoms): 466 s on 32 vCPUs (Intel Xeon).", "rev-vdW-DF2 force constants of an adsorbate by finite differences in our DFT code, 4 runs (131 atoms): 1,538 to 2,146 s each on 16 vCPUs (AMD EPYC, Intel Xeon).", "optB88-vdW single point on a slab in our DFT code, with a search for lower electronic states (131 atoms): 473 s on 32 vCPUs (Intel Xeon).", "RPBE single point on a slab in our DFT code, with a search for lower electronic states (131 atoms): 585 s on 32 vCPUs (Intel Xeon)."]}